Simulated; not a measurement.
{"series": "elimination from an adsorbed fragment, as the crystal changes (reaction: PH₂* + H* → PH* + H₂(g); face: (110); cover of the other sites: none; site: two bonded surface atoms)", "what_changes": "the crystal", "about": "These values are gathered from the members' own records, and the series may have further members that aren't given here. A pair of members is compared in the methods that have both. The methods disagree on it if two put it in opposite orders, each by more than any stated margin, and it's otherwise too close to tell if one is within that margin. Signs are counted likewise. A percentage is null where the mean size is within the margin. Agreement between methods doesn't show that they're right.", "quantities": [{"quantity": "the barrier from the lowest earlier minimum on the surface to the saddle, in eV", "methods_and_checks": ["Plane-wave PAW DFT on slabs in the DFT code, with no zero-point terms. A learned potential proposed the structures, r²SCAN+rVV10 converged them, and any other method is a single point on those. This sort of step hasn't been checked against measurements. Where 17 of our saddles' energies from the gas were set against experiments, mostly for small molecules on silicon and metals, r²SCAN+rVV10 was off by 0.38 eV on average (70% of their mean size), and too low in 16. On the same structures the error was 0.30 eV (55%) in rev-vdW-DF2, 0.28 eV (51%) in RPBE. RPBE has no dispersion term, so can put a state that dispersion binds, as it does a large adsorbed molecule, far too high. The methods' agreement is therefore also counted without it."], "members": [{"member": "GaAs, at two bonded surface atoms (Ga–PH₂ and As–H)", "r²SCAN+rVV10": 1.97, "HSE06-D3(BJ)": 2.09, "rev-vdW-DF2": 1.74, "RPBE": 1.88, "ωB97M-V": 2.59}, {"member": "GaSb, at two bonded surface atoms (Ga–PH₂ and Sb–H)", "note": "Its own record lists a doubt.", "r²SCAN+rVV10": 1.35, "HSE06-D3(BJ)": 1.64, "rev-vdW-DF2": 1.13, "RPBE": 1.17}, {"member": "InAs, at two bonded surface atoms (In–PH₂ and As–H)", "r²SCAN+rVV10": 1.95, "HSE06-D3(BJ)": 2.09, "rev-vdW-DF2": 1.77, "RPBE": 1.94, "ωB97M-V": 2.57}], "agreement": {"margin": 0.03, "all methods but RPBE": {"on_each_member's_sign": {"agree": 3, "disagree": 0}, "on_each_pair's_order": {"agree": 2, "disagree": 0, "too_close_to_tell": 1}}, "all methods": {"on_each_member's_sign": {"agree": 3, "disagree": 0}, "on_each_pair's_order": {"agree": 2, "disagree": 0, "too_close_to_tell": 1}}, "HSE06-D3(BJ) against r²SCAN+rVV10": {"on_each_member's_sign": {"agree": 3, "disagree": 0}, "on_each_pair's_order": {"agree": 2, "disagree": 0, "too_close_to_tell": 1}, "mean_difference": 0.183, "mean_absolute_difference_as_percent_of_the_mean_size": 10.4, "mean_absolute_difference_in_changes_between_members_as_percent_of_their_mean_size": 27.4}, "rev-vdW-DF2 against r²SCAN+rVV10": {"on_each_member's_sign": {"agree": 3, "disagree": 0}, "on_each_pair's_order": {"agree": 2, "disagree": 0, "too_close_to_tell": 1}, "mean_difference": -0.21, "mean_absolute_difference_as_percent_of_the_mean_size": 12.0, "mean_absolute_difference_in_changes_between_members_as_percent_of_their_mean_size": 8.1}, "ωB97M-V against r²SCAN+rVV10": {"on_each_member's_sign": {"agree": 2, "disagree": 0}, "on_each_pair's_order": {"agree": 0, "disagree": 0, "too_close_to_tell": 1}, "mean_difference": 0.62, "mean_absolute_difference_as_percent_of_the_mean_size": 31.6, "mean_absolute_difference_in_changes_between_members_as_percent_of_their_mean_size": null}, "RPBE against r²SCAN+rVV10": {"on_each_member's_sign": {"agree": 3, "disagree": 0}, "on_each_pair's_order": {"agree": 2, "disagree": 0, "too_close_to_tell": 1}, "mean_difference": -0.0933, "mean_absolute_difference_as_percent_of_the_mean_size": 5.3, "mean_absolute_difference_in_changes_between_members_as_percent_of_their_mean_size": 27.4}}}, {"quantity": "the largest rise on the whole way from the reactants to the products, any desorption included, in eV", "methods_and_checks": ["Plane-wave PAW DFT on slabs in the DFT code, with no zero-point terms. A learned potential proposed the structures, r²SCAN+rVV10 converged them, and any other method is a single point on those. This sort of step hasn't been checked against measurements. Where 17 of our saddles' energies from the gas were set against experiments, mostly for small molecules on silicon and metals, r²SCAN+rVV10 was off by 0.38 eV on average (70% of their mean size), and too low in 16. On the same structures the error was 0.30 eV (55%) in rev-vdW-DF2, 0.28 eV (51%) in RPBE. RPBE has no dispersion term, so can put a state that dispersion binds, as it does a large adsorbed molecule, far too high. The methods' agreement is therefore also counted without it."], "members": [{"member": "GaAs, at two bonded surface atoms (Ga–PH₂ and As–H)", "r²SCAN+rVV10": 1.97, "HSE06-D3(BJ)": 2.09, "rev-vdW-DF2": 1.74, "RPBE": 1.88, "ωB97M-V": 2.59}, {"member": "GaSb, at two bonded surface atoms (Ga–PH₂ and Sb–H)", "note": "Its own record lists a doubt.", "r²SCAN+rVV10": 1.35, "HSE06-D3(BJ)": 1.64, "rev-vdW-DF2": 1.13, "RPBE": 1.17}, {"member": "InAs, at two bonded surface atoms (In–PH₂ and As–H)", "r²SCAN+rVV10": 1.95, "HSE06-D3(BJ)": 2.09, "rev-vdW-DF2": 1.77, "RPBE": 1.94, "ωB97M-V": 2.57}], "agreement": {"margin": 0.03, "all methods but RPBE": {"on_each_member's_sign": {"agree": 3, "disagree": 0}, "on_each_pair's_order": {"agree": 2, "disagree": 0, "too_close_to_tell": 1}}, "all methods": {"on_each_member's_sign": {"agree": 3, "disagree": 0}, "on_each_pair's_order": {"agree": 2, "disagree": 0, "too_close_to_tell": 1}}, "HSE06-D3(BJ) against r²SCAN+rVV10": {"on_each_member's_sign": {"agree": 3, "disagree": 0}, "on_each_pair's_order": {"agree": 2, "disagree": 0, "too_close_to_tell": 1}, "mean_difference": 0.183, "mean_absolute_difference_as_percent_of_the_mean_size": 10.4, "mean_absolute_difference_in_changes_between_members_as_percent_of_their_mean_size": 27.4}, "rev-vdW-DF2 against r²SCAN+rVV10": {"on_each_member's_sign": {"agree": 3, "disagree": 0}, "on_each_pair's_order": {"agree": 2, "disagree": 0, "too_close_to_tell": 1}, "mean_difference": -0.21, "mean_absolute_difference_as_percent_of_the_mean_size": 12.0, "mean_absolute_difference_in_changes_between_members_as_percent_of_their_mean_size": 8.1}, "ωB97M-V against r²SCAN+rVV10": {"on_each_member's_sign": {"agree": 2, "disagree": 0}, "on_each_pair's_order": {"agree": 0, "disagree": 0, "too_close_to_tell": 1}, "mean_difference": 0.62, "mean_absolute_difference_as_percent_of_the_mean_size": 31.6, "mean_absolute_difference_in_changes_between_members_as_percent_of_their_mean_size": null}, "RPBE against r²SCAN+rVV10": {"on_each_member's_sign": {"agree": 3, "disagree": 0}, "on_each_pair's_order": {"agree": 2, "disagree": 0, "too_close_to_tell": 1}, "mean_difference": -0.0933, "mean_absolute_difference_as_percent_of_the_mean_size": 5.3, "mean_absolute_difference_in_changes_between_members_as_percent_of_their_mean_size": 27.4}}}, {"quantity": "the reaction energy, in eV", "methods_and_checks": ["Plane-wave PAW DFT on slabs in the DFT code, with no zero-point terms. A learned potential proposed the structures, r²SCAN+rVV10 converged them, and any other method is a single point on those. This sort of step hasn't been checked against measurements. Where 17 of our saddles' energies from the gas were set against experiments, mostly for small molecules on silicon and metals, r²SCAN+rVV10 was off by 0.38 eV on average (70% of their mean size), and too low in 16. On the same structures the error was 0.30 eV (55%) in rev-vdW-DF2, 0.28 eV (51%) in RPBE. RPBE has no dispersion term, so can put a state that dispersion binds, as it does a large adsorbed molecule, far too high. The methods' agreement is therefore also counted without it."], "members": [{"member": "GaAs, at two bonded surface atoms (Ga–PH₂ and As–H)", "r²SCAN+rVV10": 0.83, "HSE06-D3(BJ)": 0.9, "rev-vdW-DF2": 0.65, "RPBE": 0.55, "ωB97M-V": 0.92}, {"member": "GaSb, at two bonded surface atoms (Ga–PH₂ and Sb–H)", "note": "Its own record lists a doubt.", "r²SCAN+rVV10": 0.47, "HSE06-D3(BJ)": 0.58, "rev-vdW-DF2": 0.33, "RPBE": 0.22}, {"member": "InAs, at two bonded surface atoms (In–PH₂ and As–H)", "r²SCAN+rVV10": 0.8, "HSE06-D3(BJ)": 0.89, "rev-vdW-DF2": 0.64, "RPBE": 0.57, "ωB97M-V": 0.94}], "agreement": {"margin": 0.03, "all methods but RPBE": {"on_each_member's_sign": {"agree": 3, "disagree": 0}, "on_each_pair's_order": {"agree": 2, "disagree": 0, "too_close_to_tell": 1}}, "all methods": {"on_each_member's_sign": {"agree": 3, "disagree": 0}, "on_each_pair's_order": {"agree": 2, "disagree": 0, "too_close_to_tell": 1}}, "HSE06-D3(BJ) against r²SCAN+rVV10": {"on_each_member's_sign": {"agree": 3, "disagree": 0}, "on_each_pair's_order": {"agree": 2, "disagree": 0, "too_close_to_tell": 1}, "mean_difference": 0.09, "mean_absolute_difference_as_percent_of_the_mean_size": 12.9, "mean_absolute_difference_in_changes_between_members_as_percent_of_their_mean_size": 11.1}, "rev-vdW-DF2 against r²SCAN+rVV10": {"on_each_member's_sign": {"agree": 3, "disagree": 0}, "on_each_pair's_order": {"agree": 2, "disagree": 0, "too_close_to_tell": 1}, "mean_difference": -0.16, "mean_absolute_difference_as_percent_of_the_mean_size": 22.9, "mean_absolute_difference_in_changes_between_members_as_percent_of_their_mean_size": 11.1}, "ωB97M-V against r²SCAN+rVV10": {"on_each_member's_sign": {"agree": 2, "disagree": 0}, "on_each_pair's_order": {"agree": 0, "disagree": 0, "too_close_to_tell": 1}, "mean_difference": 0.115, "mean_absolute_difference_as_percent_of_the_mean_size": 14.1, "mean_absolute_difference_in_changes_between_members_as_percent_of_their_mean_size": null}, "RPBE against r²SCAN+rVV10": {"on_each_member's_sign": {"agree": 3, "disagree": 0}, "on_each_pair's_order": {"agree": 2, "disagree": 0, "too_close_to_tell": 1}, "mean_difference": -0.253, "mean_absolute_difference_as_percent_of_the_mean_size": 36.2, "mean_absolute_difference_in_changes_between_members_as_percent_of_their_mean_size": 13.9}}}]}